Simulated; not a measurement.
{"title": "A matched pair for the selective deposition of Mo: Mo(CO)₆, with NMe₃ as the inhibitor, on W(110) and on Si₃N₄", "precursor": "Mo(CO)₆ [hexacarbonylmolybdenum]", "inhibitor": "NMe₃ [trimethylamine]", "co-reactant": "H₂ [hydrogen]", "series": ["Selective deposition: each precursor, after NMe₃ [trimethylamine], on two surfaces. The first is bare W(110), and the second is amorphous Si₃N₄ with 4.3 NH₂ and 4.3 NH per nm²", "Selective deposition: Mo(CO)₆ [hexacarbonylmolybdenum], after each inhibitor, on two surfaces. The first is bare W(110), and the second is amorphous Si₃N₄ with 4.3 NH₂ and 4.3 NH per nm²"], "method": "Plane-wave PAW DFT, on periodic slabs. Learned potentials quenched any glass and proposed the poses and paths, and r²SCAN+rVV10 refined the lowest, so it gives the structures, bond lengths and charges. The other functionals' energies are single points on those structures, with hybrids only where the slab has a gap. A lower pose or path may exist, and only a few sorts of first reaction were searched. On a layer those were up to three sorts at what is left of the surface, and one attack on the inhibitor.", "known_errors": "Such calculations failed our test of whether they predict a measured selectivity. A kinetic rule, which we fixed beforehand, turned their energies into a call of growth on one surface, on the other, or with no selectivity. It was right for 22 of 50 published cases (44%), where always saying “no selectivity” is right for 25. Of the 25 selective cases it got 6 and had 3 backwards, and it called 9 of the other 25 selective. Where all the functionals agreed it was right for 19 of 38. On 24 further cases it got 11, as does that same guess. This tests the slabs, the energies and that rule together, and says nothing of any one energy's accuracy. The simpler comparisons of rates that are given here weren't tested themselves, and neither they nor the methods' agreement should be read as a forecast of whether or where a film grows. Each surface is one small, ideal patch, which is taken to stay as it is. A rate is that of the most reactive site that was found, however scarce, so a face with few such sites can seem as reactive as one with many. Steps, grain boundaries, dirt, later reactions, the precursor's decomposition in the gas and the growth of nuclei are left out, so a ratio of first steps' rates isn't a film's selectivity. This method's transition states missed our check against measurements: r²SCAN+rVV10 put 18 of 19, mostly of small molecules on silicon and metals, lower against the gas than experiments do, and was off by 0.38 eV on average (76% of their mean size, or 3.7 decades in a rate at 250 °C), and rev-vdW-DF2 by 0.30 eV (59%). A second check judged r²SCAN+rVV10's mean errors by pass marks that we fixed beforehand. Its measurements are mostly of small molecules, and its desorptions mostly of weakly bound ones, near 200 K. The 55 free-energy barriers to desorption from metals were 22% off, mostly too high, which passes, but is no better than guessing one value for all (rev-vdW-DF2 was 30% off, mostly too low, and misses). Without Au and Ag r²SCAN+rVV10's error is 32%, which would miss. The 31 on bare oxides and graphite were 18% off, which passes (rev-vdW-DF2 was 29% off, and misses). The 20 prefactors of desorption were 1.5 decades off, mostly too high, which only just passes, but is no better than guessing one value for all. The 16 free-energy barriers to a first reaction on metals were 26% off, mostly too low, which misses (rev-vdW-DF2 was 26% off, mostly too low, and misses). The 14 free-energy barriers to a layer's decomposition on metals were 51% off, mostly too high, which misses, and is no better than guessing one value for all (rev-vdW-DF2 was 50% off, and misses). The worst was four times too high, in a perfect layer that left its fragments no free site, and 3 more layers gave no value. The 10 chances that a precursor reacts at a collision were 4.2 decades off, too high in 8, which misses, and is no better than guessing one value for all (rev-vdW-DF2 was 4.0 decades off, too high in 8, and misses). About half of those references are our estimates from the dose that saturates a face, whereas the calculation is for its best site. The 12 chances that H₂ or CH₄ reacts at a collision with a metal were 1.6 decades off, too high in 12, which passes (rev-vdW-DF2 was 1.0 decades off, too high in 10, and passes). The 43 full layers' densities were 27% off, which misses. On metals the outcome was right for 42 of 43 molecules that react on heating, and 18 of 27 that leave whole, which misses. Another 5 of its slowest cases hadn't ended. No rate was checked for a precursor of Mo, Ru or Hf, on a native oxide, or for any precursor on a layer. The Si₃N₄ slab isn't in its lowest form. The values here count from the slab as it was prepared, unless they say otherwise.", "definitions": "Energies are electronic ones, in eV, with no zero-point term. A binding energy, a top and a reaction energy count from the surface and the molecule apart, and are negative where they lie lower. A reaction's top is its highest saddle, or what stands in for one, and its products may lie higher still. Its barrier is that top above the whole molecule's bound state, as it's given. No barrier was searched between that state and the gas or a path's start, so the desorption barrier is taken as the binding's size. A reaction's values are those of the site where its path was followed, and its product may lie lower at another. A table of the fastest reaction's rates takes each method's own fastest at each temperature. But on a layer each reaction's way in from the gas was followed too, and gives the top where it's the harder step. A layer's loss counts from the intact layer, with any co-reactant apart. It's that of one of the better-held molecules, so a weaker one may go sooner, and the last ones later. A method that has no value for it is given r²SCAN+rVV10's in the fates. Those and the uptakes are a freshly dosed layer's, before any co-reactant. A star marks what is bound to the surface, and ·H a molecule or ligand that has taken up a hydrogen.", "rates": {"about": "Rates are by transition-state theory, from each named method's energies on r²SCAN+rVV10's structures, with a value for each temperature. The spread is the range of the methods' logarithms. rev-vdW-DF2 and optB88-vdW are close kin, so their agreement shows little. Gases are ideal, with their translation, rigid rotation, symmetry number and spin. Calculated vibrations are r²SCAN+rVV10's harmonic ones, of the whole molecule and of the surface's light atoms that it engages. A small imaginary one counts as real, and any under 50 cm⁻¹ is raised to that. Estimated vibrations come from a rule of ours, which turns a gas's rigid motions into soft vibrations and is fitted to calculated ones, so their prefactors are only typical ones. On 919 calculated states, most of them outside that fit, it misses the free energy's thermal part by 12% on average (about 13-fold in a rate at 280 °C), and by far more with bulky ligands, so it's shifted to match a like calculated state where there is one. For a bulky precursor that is bonded or reacting on an insulator's layer, that shift instead comes from fits of ours to how tightly its structure is held, made on about 4,000 calculated states. With each face left out in turn, they miss those states' thermal part by 5% on average (about threefold in a rate at 250 °C). They're less sure in the most crowded states, and at a top that is no saddle. On a conductor's layer the same fits are used, and are less sure, since they were made on insulators. They're corrected there by half of their mean miss on the clean face, for that precursor or else for others. Every site is taken to cover 0.2 nm², to match the calculated one, to ignore its neighbours and to trap each molecule that strikes it while it's empty. Desorption follows from that by detailed balance. “At once” marks a constant over kT/h, about 10¹³ s⁻¹, where this theory fails and no spread is given. A reaction's rate is how fast an unreacted site is converted for good, if that were its only reaction. A product can fall back until its by-product leaves, or until a further step uses it up, which is assumed to take a second. Only the time that a site spends unreacted is counted, so a rate can exceed that step's. A reaction with no barrier, whose product lies below the bound molecule, is taken straight from the gas, with no wait as that molecule, so its rate is an upper limit. A layer's group that leaves as a molecule counts as lost only once it's in the gas. An H atom that splits off an arriving molecule on a metal is assumed not to return. The rate includes the wait for a molecule, so it can't exceed the collisions, and methods that all reach that limit may still differ on the barrier. Tunnelling, other conformers and a weakly bound molecule's free gliding are left out, so the spread isn't the whole error. These are single steps on an ideal face, and not rates of growth.", "celsius": [150, 250, 350], "pressures_Pa": {"precursor": 10, "inhibitor": 100, "co-reactant": 100}}, "surfaces": {"W(110)": {"is": "bare W(110)", "work_function_eV": {"r²SCAN+rVV10": 4.99}}, "Si₃N₄": {"is": "amorphous Si₃N₄ with 4.3 NH₂ and 4.3 NH per nm²", "note": "This is one patch of 1.2 nm² of one glass, whose sites differ from each other and from other patches'. Its top has tetrahedra that share an edge, which may be unusually reactive.", "slab's_band_edges_from_the_vacuum_eV": {"r²SCAN+rVV10": {"highest_filled": -4.53, "lowest_empty": -0.76}, "HSE06-D3(BJ)": {"highest_filled": -5.15, "lowest_empty": -0.75}}}}, "precursor_on_the_clean_surfaces": {"W(110)": {"cell": "1.13 nm², 64 atoms before the gas, 3×3 k-points and 540 eV", "doubts": ["Some of these results are doubtful; see the notes after them."], "whole_molecule": {"held_by": "8 bonds between its C and the face's W, 4 bonds between its Mo and the face's W and 4 bonds between its O and the face's W", "shortest_distances_Å": {"its C to the face's W": 2.01, "its Mo to the face's W": 2.74, "its O to the face's W": 2.05}, "its_most_stretched_bond": "Mo–C, by 27%", "bader_charge_of_the_bound_molecule_e": -3.26, "binding_energy_eV": {"r²SCAN+rVV10": -5.52, "rev-vdW-DF2": -4.76, "optB88-vdW": -4.43, "spread": "1.09 eV (20%)"}, "vibrations": "calculated", "desorption": {"log10_prefactor_per_second_at_250_C": 19.9, "log10_rate_constant_per_second": {"r²SCAN+rVV10": [-46.4, -33.7, -25.1], "rev-vdW-DF2": [-37.3, -26.3, -18.9], "optB88-vdW": [-33.3, -23.1, -16.2], "spread": [13.1, 10.6, 8.9]}}}, "fastest_reaction_by_r²SCAN+rVV10_at_250_C": {"equation": "Mo(CO)₆ → Mo(CO)₅* + CO*", "doubts": ["Some of these results are doubtful; see the notes after them."], "sort": "scission of its Mo–CO bond", "lengths_at_its_top_Å": {"Mo–C, parting": 2.58}, "bader_charge_of_the_gas's_atoms_at_its_end_e": -3.26, "vibrations": "calculated and estimated", "notes_on_the_results": {"doubts": ["A constrained structure stands in for its transition state, so its rate is rough.", "Its reaction energy is that of a lower form of the product, to which no way was calculated."]}}, "notes_on_the_results": {"doubts": ["The bound molecule has a bond far longer than in the gas (Mo–C, by 27%), so it's only loosely called whole."]}}, "Si₃N₄": {"whole_molecule": {"held_by": "1 hydrogen bond between its O and the face's H", "shortest_distances_Å": {"its O to the face's H": 2.25}, "bader_charge_of_the_bound_molecule_e": -0.04, "binding_energy_eV": {"r²SCAN+rVV10": -0.55, "rev-vdW-DF2": -0.41, "optB88-vdW": -0.62, "HSE06-D3(BJ)": -0.67, "ωB97M-V": -0.6, "spread": "0.26 eV (47%)"}, "vibrations": "calculated", "desorption": {"log10_prefactor_per_second_at_250_C": 16.8, "log10_rate_constant_per_second": {"r²SCAN+rVV10": [11.6, 12.6, "at once"], "rev-vdW-DF2": ["at once", "at once", "at once"], "optB88-vdW": [10.7, 11.9, 12.7], "HSE06-D3(BJ)": [10.1, 11.4, 12.3], "ωB97M-V": [10.9, 12.1, 12.8]}}}, "fastest_reaction_by_r²SCAN+rVV10_at_250_C": {"equation": "Mo(CO)₆ → Mo(CO)₅* + CO", "sort": "loss of its CO to the gas", "lengths_at_its_top_Å": {"Mo–C, parting": 2.66, "Mo–N, forming": 2.89}, "reaction_energy_with_the_by_product_in_the_gas_eV": {"r²SCAN+rVV10": -0.04, "rev-vdW-DF2": 0.04, "optB88-vdW": -0.15, "HSE06-D3(BJ)": -0.2, "ωB97M-V": -0.19, "spread": "0.24 eV"}, "desorption_barrier_of_the_by_product_eV": {"r²SCAN+rVV10": 0.32, "rev-vdW-DF2": 0.29, "optB88-vdW": 0.37, "HSE06-D3(BJ)": 0.35, "ωB97M-V": 0.32, "spread": "0.08 eV (25%)"}, "vibrations": "calculated", "log10_prefactor_per_second_at_250_C": 12.6}, "other_reactions": [{"equation": "Mo(CO)₆ → MoC₆O₆(NH₂)*, with what it took from the face in brackets", "doubts": ["Some of these results are doubtful; see the notes after them."], "r²SCAN+rVV10": {"reaction_energy_eV": -0.6}, "notes_on_the_results": {"doubts": ["Its reaction energy is that of a lower form of the product, to which no way was calculated."]}}]}}, "inhibitor_on_the_clean_surfaces": {"W(110)": {"cell": "1.13 nm², 64 atoms before the gas, 3×3 k-points and 510 eV", "whole_molecule": {"held_by": "1 bond between its N and the face's W", "shortest_distances_Å": {"its N to the face's W": 2.39}, "bader_charge_of_the_bound_molecule_e": 0.0, "binding_energy_eV": {"r²SCAN+rVV10": -1.43, "rev-vdW-DF2": -1.23, "optB88-vdW": -1.27, "spread": "0.20 eV (14%)"}, "vibrations": "calculated", "desorption": {"log10_prefactor_per_second_at_250_C": 17.0, "log10_rate_constant_per_second": {"r²SCAN+rVV10": [1.2, 4.3, 6.3], "rev-vdW-DF2": [3.6, 6.2, 7.9], "optB88-vdW": [3.1, 5.8, 7.6], "spread": [2.4, 1.9, 1.6]}}}, "fastest_reaction_by_r²SCAN+rVV10_at_250_C": {"equation": "NMe₃ → C₃H₈N* + H*, by C–H scission", "doubts": ["Some of these results are doubtful; see the notes after them."], "sort": "scission of one of its C–H bonds", "lengths_at_its_top_Å": {"C–H, parting": 1.46}, "bader_charge_of_the_gas's_atoms_at_its_end_e": -0.98, "vibrations": "calculated", "log10_prefactor_per_second_at_250_C": 12.5, "notes_on_the_results": {"doubts": ["Its reaction energy is that of a lower form of the product, to which no way was calculated."]}}}, "Si₃N₄": {"whole_molecule": {"held_by": "1 hydrogen bond between its N and the face's H", "shortest_distances_Å": {"its N to the face's H": 2.1}, "bader_charge_of_the_bound_molecule_e": 0.0, "binding_energy_eV": {"r²SCAN+rVV10": -0.56, "rev-vdW-DF2": -0.52, "optB88-vdW": -0.65, "HSE06-D3(BJ)": -0.62, "ωB97M-V": -0.6, "spread": "0.13 eV (23%)"}, "vibrations": "calculated", "desorption": {"log10_prefactor_per_second_at_250_C": 15.8, "log10_rate_constant_per_second": {"r²SCAN+rVV10": [10.4, 11.4, 12.1], "rev-vdW-DF2": [10.9, 11.9, 12.5], "optB88-vdW": [9.3, 10.6, 11.4], "HSE06-D3(BJ)": [9.8, 10.9, 11.7], "ωB97M-V": [10.0, 11.1, 11.9], "spread": [1.6, 1.3, 1.1]}}}, "fastest_reaction_by_r²SCAN+rVV10_at_250_C": {"equation": "NMe₃ → C₃H₉N*, with new covalent bonds, with further changes of bonds", "doubts": ["Some of these results are doubtful; see the notes after them."], "sort": "a reaction in which the face's N–Si bond parts", "lengths_at_its_top_Å": {"N–Si, parting": 2.61, "N–Si, forming": 2.3}, "bader_charge_of_the_gas's_atoms_at_its_end_e": 0.01, "vibrations": "calculated", "log10_prefactor_per_second_at_250_C": 11.2, "notes_on_the_results": {"doubts": ["By r²SCAN+rVV10 at 250 °C its product mostly falls back, so its rate rests on the assumed further step, and would be higher if that is quicker.", "Bonds other than its own changed too, and the energies include that."]}}}}, "inhibitor_layers": {"Si₃N₄": {"no_layer": "No layer was built, since by r²SCAN+rVV10 the whole molecule leaves within a second even at 100 °C, and no reaction that was found would leave a lasting product within an hour at 1 kPa and up to 400 °C."}}, "precursor_on_a_layer_with_one_molecule_missing": {"W(110)": {"cell": "1.48 nm², with 132 atoms in the slab and its layer, 2×2 k-points and a cutoff of 540 eV", "not_searched": ["No further reaction was searched, since in the learned potential the precursor reacts freely with the face itself."], "whole_molecule": {"held_by": "bonding of its O to the face's W", "shortest_distances_Å": {"its O to the face's W": 2.22}, "height_of_its_Mo_above_the_undisturbed_layer's_highest_heavy_atom_Å": 2.1, "bader_charge_of_the_bound_molecule_e": -0.39, "binding_energy_eV": {"r²SCAN+rVV10": -0.65, "rev-vdW-DF2": -0.48, "optB88-vdW": -0.7, "spread": "0.22 eV (34%)"}, "vibrations": "estimated", "desorption": {"log10_prefactor_per_second_at_250_C": 17.0, "log10_rate_constant_per_second": {"r²SCAN+rVV10": [11.1, 12.0], "rev-vdW-DF2": [11.6, 12.6, "at once"], "optB88-vdW": [9.0, 10.6, 11.6]}}}, "fastest_reaction_by_r²SCAN+rVV10_at_250_C": {"equation": "Mo(CO)₆ → Mo(CO)₅* + CO*", "doubts": ["Some of these results are doubtful; see the notes after them."], "sort": "scission of its Mo–CO bond", "vibrations": "estimated", "notes_on_the_results": {"doubts": ["No barrier was found on the path to its product, so its rate is an upper limit.", "That nothing hinders its way from the gas is the learned potential's finding alone.", "The search moved inhibitors by up to 2.1 Å across the face, and the energies include that. No barrier to those moves was calculated, so the layer may block more than this shows."]}}}}, "run_times": {"about": "Measured hours of all the calculations that this pair draws on, most of which other records share. A card is a GPU.", "programs": ["dft", "dft", "PET-MAD-S 1.6.0", "simple-dftd3 1.7"], "r²SCAN+rVV10": {"core_hours": 1312.69}, "rev-vdW-DF2": {"core_hours": 137.63}, "optB88-vdW": {"core_hours": 161.33}, "HSE06-D3(BJ)": {"core_hours": 0.12, "card_hours": 0.06}, "ωB97M-V": {"core_hours": 0.28, "card_hours": 0.11}, "searches, and other runs": {"core_hours": 263.27, "card_hours": 0.12}}}